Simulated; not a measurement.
{"formula": "Co3Ni12Rh", "space_group": "P4/mmm", "property": "band gap", "method": {"name": "HSE06, without phonons or spin–orbit coupling", "program": "dft", "known_error": "In our tests HSE06 closed several narrow gaps, of up to 0.3 eV, and an optical one of 0.75 eV. A zero can also be false where the real crystal has a lower symmetry."}, "notes": ["The remaining notes are on the crystal's structure and ground state.", "r²SCAN puts the magnetic metals Cr, Fe and Co too low in energy beside many of their compounds, so one that has been made can seem unstable, most of all where that element is among its competing phases.", "r²SCAN can give a metal moments that are too large, or that the real one lacks, and can choose the wrong order."], "caution": "The crystal's structure or ground state is in some doubt; see the notes after the results.", "structure": {"cell": {"a": 3.553, "c": 13.769}, "sites": [["Co", "1a", 0, 0, 0], ["Co", "2g", 0, 0, 0.2456], ["Ni", "1c", 0.5, 0.5, 0], ["Ni", "1d", 0.5, 0.5, 0.5], ["Ni", "2h", 0.5, 0.5, 0.2459], ["Ni", "4i", 0, 0.5, 0.1229], ["Ni", "4i", 0, 0.5, 0.368], ["Rh", "1b", 0, 0, 0.5]], "relaxed_in": "r²SCAN", "starting_structure": "a calculated one from the Alexandria database"}, "values": {"band_gap_eV": 0.0}, "ground_state": {"method": "r²SCAN", "program": "dft", "energy_above_hull_meV_per_atom": 23, "band_gap_eV": 0.0, "magnetic_order": "ferromagnetic"}, "notes_on_the_results": {"notes": ["Neither spin has a gap at the Fermi level in HSE06.", "The remaining notes are on the crystal's structure and ground state.", "The ground state leaves out spin–orbit coupling, which is strong on Rh, and can change or remove the moments, and with them the order and any gap."]}, "run_times": {"this_property": ["HSE06 single point with band energies (16 atoms, 98 k-points, bands at 12 k-points, spin-polarised): 14 min on 16 vCPUs (AMD EPYC).", "HSE06 single point (16 atoms, 98 k-points, spin-polarised): 6.0 min on 16 vCPUs (Intel Xeon).", "Together these used 5.3 vCPU-hours."]}}